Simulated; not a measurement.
{"material": "amorphous Ta₇₁Al₁₈Ba₁₁ oxide", "nominal_atomic_percent": {"Al": 5.71, "Ba": 3.49, "O": 68.3, "Ta": 22.5}, "how_its_cells_were_made": "The learned potential PET-MAD-S 1.6 cooled 6 melts of about 99 atoms (starting temperature 4000 to 4500 K) at 89 to 99 K/ps, with its pressure corrected to DFT's, to 45% of their starting temperature, and then to 300 K in a few ps. VASP, in r²SCAN+rVV10 without spin, then relaxed each glass's atoms and volume at 0 K. Springs kept the hot anions from pairing. So fast a quench leaves more disorder than a real glass has, and the composition may really crystallise or unmix.", "cell": "Number 2 of 6. One cell's values scatter about the glass's.", "atoms_in_the_cell": {"Al": 5, "Ba": 4, "O": 69, "Ta": 23}, "structure": {"method": "A learned potential's quench, last relaxed in r²SCAN+rVV10 by our DFT code.", "cubic_cell_side_angstrom": 11.29, "positions_angstrom": {"Al": [[2.07, 4.17, 9.53], [1.73, 1.61, 0.07], [7.25, 3.06, 5.11], [3.98, 10.12, 4.41], [5.19, 1.81, 3.37]], "Ba": [[9.41, 2.44, 2.23], [7.91, 1.3, 9.15], [4.52, 5.29, 3.72], [0.99, 6.12, 5.71]], "O": [[10.8, 4.32, 0.52], [4.86, 3.86, 1.31], [1.17, 2.79, 10.19], [5.97, 1.44, 1.81], [1.35, 1.32, 4.15], [1.12, 6.76, 3.08], [1.52, 8.63, 10.24], [1.3, 7.23, 7.93], [3.66, 3.59, 10.36], [10.44, 2.19, 8.4], [2.46, 5.8, 10.29], [7.69, 4.84, 0.87], [9.85, 6.33, 5.49], [3.57, 2.32, 2.92], [10.1, 1.38, 5.52], [6.58, 5.59, 8.52], [2.7, 8.89, 1.41], [8.55, 11.17, 1.24], [0.27, 10.69, 8.48], [0.2, 4.02, 3.38], [3.44, 1.31, 0.19], [3.99, 10.32, 6.19], [6.95, 9.68, 10.79], [0.32, 10.59, 5.89], [9.63, 5.89, 2.5], [5.37, 8.01, 7.65], [6.98, 5.89, 3.14], [8.87, 8.4, 1.04], [6.22, 7.67, 1.41], [5.7, 3.14, 4.33], [2.49, 4.1, 7.81], [7.04, 1.63, 6.41], [4.45, 5.71, 6.3], [2.41, 3.77, 4.93], [4.93, 0.38, 4.37], [2.15, 4.49, 1.75], [8.82, 4.29, 9.56], [10.36, 7.79, 9.73], [9.11, 11.25, 7.31], [1.1, 0.1, 10.92], [8.42, 7.91, 3.39], [6.02, 0.76, 10.81], [4.3, 1.87, 6.82], [7.21, 9.94, 2.71], [1.0, 1.98, 1.6], [7.88, 6.81, 10.79], [4.58, 8.6, 10.31], [6.81, 10.35, 5.76], [7.1, 7.32, 5.52], [1.36, 1.68, 6.9], [11.16, 9.04, 3.34], [8.88, 10.06, 4.49], [4.99, 10.11, 1.5], [7.67, 8.58, 8.69], [2.35, 10.0, 3.82], [5.35, 5.79, 10.81], [8.66, 3.91, 4.36], [10.46, 0.07, 2.96], [6.3, 3.24, 10.24], [5.72, 10.88, 8.23], [5.15, 8.82, 4.09], [7.77, 1.48, 4.09], [9.64, 2.08, 10.96], [7.12, 4.86, 5.92], [11.07, 9.51, 0.97], [9.54, 10.25, 10.19], [0.33, 4.99, 9.28], [3.79, 6.67, 1.53], [0.5, 6.86, 0.66]], "Ta": [[8.41, 5.77, 4.58], [7.88, 6.64, 1.63], [9.37, 9.79, 2.47], [0.21, 10.0, 10.26], [7.16, 4.96, 10.28], [8.49, 0.42, 5.45], [4.97, 2.32, 0.12], [0.17, 5.33, 1.97], [1.81, 2.85, 3.02], [4.55, 8.38, 0.89], [0.84, 6.89, 9.61], [5.31, 0.28, 6.44], [8.71, 8.55, 10.31], [2.7, 2.83, 6.52], [7.02, 8.95, 4.39], [1.01, 8.28, 1.86], [6.65, 10.98, 1.03], [0.67, 10.85, 4.13], [6.04, 6.27, 6.89], [5.89, 9.15, 9.0], [10.92, 0.7, 7.26], [3.81, 5.17, 0.33], [10.48, 3.38, 10.04]]}}, "density": {"method": "The volume that VASP's r²SCAN+rVV10 gave after the learned potential's quench.", "known_error": "It was 4% from the measured density (root mean square) in 45 oxide glasses and dense films.", "g_per_cm3": 6.87}, "thermal_conductivity": {"method": "Calculated by the harmonic theory of Allen and Feldman, in r²SCAN+rVV10 without spin, by our plane-wave PAW DFT code. That relaxed the cell's atoms again at its volume, to 0.003 eV/Å, and found its force constants by perturbation theory, at 500 eV and Γ. They were interpolated to 4×4×4 wavevectors, with the long-ranged forces of the Born charges. A mode's diffusivity sums its couplings to the others by the heat flux, and we gave that sum's delta function a Gaussian's standard deviation of 1.1 meV, which is four spacings of the lower half of the modes. The modes have Bose–Einstein statistics, and the structure is frozen at every temperature. Anharmonicity, the long free paths of sound waves, any electrons' heat and a film's interfaces are left out.", "known_error": "It usually reads low, and it failed its check on films. For about 55 bulk oxide glasses at room temperature, it gave a median 0.8 of the measured value, and 0.65 to 1.1 for eight in ten. About a quarter of those were measured as diffusivities, which we multiplied by our own heat capacities. For 19 oxide and nitride films the median was 0.8 too, but that range was 0.5 to 1.6, and it predicted the changes between one laboratory's films no better than assuming none. In–Zn and In–Ga–Zn oxides read 0.45 to 0.75, and no oxide of Hf or Zr could be checked. Other temperatures are nearly unchecked, and the cold values can be much lower still, as Si₃N₄'s was at 100 K.", "at_300_k_w_per_m_k": 0.607, "along_x_y_and_z_at_300_k_w_per_m_k": [0.631, 0.606, 0.583], "by_temperature_w_per_m_k": {"100 K": 0.323, "150 K": 0.429, "200 K": 0.507, "250 K": 0.564, "300 K": 0.607, "400 K": 0.662, "500 K": 0.694, "600 K": 0.713}}, "dielectric_response": {"method": "Perturbation theory in r²SCAN+rVV10 by our DFT code, on a shifted 2×2×2 mesh, with the ions' part from the harmonic modes at Γ. One soft mode can dominate that part in a cell.", "known_error": "These weren't themselves checked against measurements. In 356 oxide cells both constants were a median 2% above those of a method in VASP, whose static constant erred by about 25% against measured oxides. That one was 1.6 to 1.8 times too high for five of nine films with much La or Zr, and only 0.4 to 0.6 of the four highest measured constants, those of Nb₂O₅, SrTa₂O₆, LaLuO₃ and a bismuth borate.", "electronic_dielectric_constant": 3.87, "static_dielectric_constant": 18.1, "mean_born_charges_e": {"Al": 3.1, "Ba": 2.88, "O": -2.33, "Ta": 5.82}}, "run_times": ["r²SCAN+rVV10 relaxation, perturbation theory with a field and Allen–Feldman sums in our DFT code (101 atoms): 505 s on 16 vCPUs (AMD EPYC)."]}